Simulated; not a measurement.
{"fragment": "W(cyclo[CCHCHCHCHCH])(C6H6)", "formula": "WC12H11", "abbreviations": {"C6H6": "benzene, C6H6"}, "face": "W(110)", "about": "Part of a network of reactions for the thermal atomic layer deposition of W on itself. The slab was cut from the crystal at rev-vdW-DF2's lattice (a = 3.172 Å), and is 6.7 Å thick, with its lowest 50% of atoms held. In rev-vdW-DF2's tests of this slab with Cl, CO and an adatom, a finer k-mesh than the energies' moved an energy of adsorption by up to 0.04 eV (2.1%), a wider cell (where the site was the same) by 0.010 eV (0.5%), and more held layers by 0.02 eV (0.8%), where the percentages are of those energies' mean size.", "method": "Plane-wave PAW DFT. rev-vdW-DF2 made the structures and vibrations, from starts that learned potentials proposed, and r²SCAN+rVV10, optB88-vdW and RPBE are single points on those structures. optB88-vdW is close kin to rev-vdW-DF2, so their agreement shows little, and RPBE has no dispersion, so it binds large fragments too weakly. A star marks what is adsorbed. Each fragment is alone in its cell on a clean face, where a film that grows is crowded and rough. Energies are electronic, with no zero-point energy unless they say so. The slab is W100, with its lowest 50 atoms held, in a cell of 1.78 nm² by 25 Å, with a dipole correction. Its k-mesh is 2×2 shifted for structures and 3×3 shifted for energies, which are extrapolated from a Gaussian smearing of 0.2 eV. Each energy had a search for lower electronic states. rev-vdW-DF2's also tested for a magnet, and the other methods have spin only where it found one. Free molecules and solids were relaxed in rev-vdW-DF2 too, in cells and meshes of their own, and each method has one cutoff for them and the slab. Atoms count as bonded within 1.22 times the sum of their covalent radii plus 0.1 Å, and hollows of different stacking aren't told apart. Wavenumbers are with the slab held still, so by the reduced mass the stretch of a bond to one of its atoms is too low, by up to about half where that atom is much the lighter.", "search": "The learned potential PET-MAD relaxed 112 starts, which were made by docking it at random sites. It then tried 96 changes to the lowest. Another learned potential relaxed 144 more starts. DFT relaxed 3 of the proposed structures.", "known_errors": ["Against 9 binding energies of H, O and small molecules on Ru, Rh and Ir, derived from measurements, the mean absolute error was 0.33 eV (29% of the mean size) in rev-vdW-DF2, 0.49 (43%) in r²SCAN+rVV10, 0.33 (29%) in optB88-vdW and 0.29 (25%) in RPBE. In rev-vdW-DF2, all of them were too strong. RPBE's error is mostly that of NH₃ and two alkanes, which it binds too weakly or not at all. In rev-vdW-DF2, 7 differences between them of over 0.2 eV (0.61 on average) were 25% off, and 100% had the right sign. So rev-vdW-DF2 missed our pass mark (0.2 eV and 25%, with differences under 50% off and 85% right in sign). Trends between faces are barely tested. No measured case had a halogen, a precursor or a large ligand, or was on Mo or a compound.", "In all 26 whole reactions that were checked against tabulated enthalpies (of metal halides, carbonyls and RuO₄), all four methods put the way from the gaseous precursor to the film too far uphill, by a mean 1.6 to 1.9 eV a molecule (47% to 57% of the mean size). Their spread doesn't show this error, and how it's shared among the steps is unknown.", "A random 75 early fragments were searched again, about three times as hard and from another seed. In rev-vdW-DF2 that found a state over 0.1 eV lower (3% of a mean formation energy) in 6 of them, by at most 0.8 eV. The larger ones among them had had about 50 to 65 starts on PET-MAD, where later ones have 112."], "first_starts_that_became_something_else_on_PET-MAD": {"W(cyclo[CCCHCHCHCH])(C6H6)* + H*": 6, "WH(cyclo[CCHCHCHCHCH])(cyclo[CCCHCHCHCH])* + H*": 2, "W(cyclo[CCCHCCHCH])(C6H6)* + 2 H*": 1, "W(cyclo[CCCHCHCHCH])(cyclo[CCHCCHCHCH])* + 3 H*": 1, "others": 3}, "formation_energy_eV": {"reaction": "W(solid) + 12 CH4(g) → W(cyclo[CCHCHCHCHCH])(C6H6)* + 18.5 H2(g)", "rev-vdW-DF2": 9.39, "r²SCAN+rVV10": 10.64, "optB88-vdW": 9.62, "RPBE": 13.71, "range": "4.32 eV, 40% of their mean size (1.25 eV without RPBE)", "signs": "agree"}, "in_rev-vdW-DF2": {"bonded": "W to 4 W; C to 1 W (×5); C to 2 W (×4); C to 3 W", "bonds_to_the_slab_Å": {"W1–W(s)": [2.48, 2.58, 2.8, 2.95], "C2–W(s)": [2.38], "C8–W(s)": [2.3], "C10–W(s)": [2.36, 2.46], "C12–W(s)": [2.33, 2.43], "C14–W(s)": [2.16], "C15–W(s)": [2.54, 2.59], "C17–W(s)": [2.21], "C19–W(s)": [2.52, 2.61, 2.63], "C21–W(s)": [2.21], "C23–W(s)": [2.55, 2.57]}, "own_bonds_Å": {"W1–C2": 2.44, "W1–C4": 2.24, "C2–C4": 1.48, "C4–C6": 1.4, "C6–C8": 1.43, "C8–C10": 1.49, "C2–C12": 1.52, "C10–C12": 1.47, "W1–C14": 2.16, "C14–C15": 1.48, "C15–C17": 1.44, "C17–C19": 1.47, "C19–C21": 1.47, "C14–C23": 1.47, "C21–C23": 1.45}, "bader_charge_e": -1.99, "bader_charges_e": {"W1": 0.59, "C2": -0.3, "C4": -0.24, "C6": -0.02, "C8": -0.2, "C10": -0.29, "C12": -0.31, "C14": -0.54, "C15": -0.19, "C17": -0.21, "C19": -0.27, "C21": -0.21, "C23": -0.19}, "work_function_eV": {"clean": 5.04, "with_it": 4.09}, "d_band_centre_of_the_bonded_atoms_when_clean_eV": 0.01, "largest_move_of_a_slab_atom_Å": 0.19, "wavenumbers_cm-1": "98 103 108 120 136 168 200 223 224 233 240 255 288 294 339 393 466 510 526 541 548 552 560 581 624 667 681 702 710 762 828 839 844 848 856 860 862 879 913 923 935 954 975 985 1052 1072 1082 1088 1133 1183 1209 1228 1268 1292 1300 1305 1318 1324 1339 1366 1458 2821 2950 2957 2979 2987 2988 3030 3030 3068 3069 3071", "poses_and_their_eV_above_it_on_the_structures_mesh": [["W to 4 W; C to 1 W (×5); C to 2 W (×4); C to 3 W", 0.0], ["W to 4 W; C to 1 W (×3); C to 2 W (×2); C to 3 W", 0.0], ["W to 4 W; C to 2 W (×3); C to 1 W (×7); C to 3 W", 0.74]], "structure_Å": "W1 0.00 0.00 1.94; C2 -1.89 1.41 2.56; H3 -2.66 0.75 2.98; C4 -0.69 1.54 3.40; H5 -0.57 0.91 4.30; C6 0.18 2.62 3.22; H7 1.11 2.67 3.79; C8 -0.17 3.75 2.41; H9 0.37 4.67 2.66; C10 -1.61 3.92 2.08; H11 -2.05 4.84 2.49; C12 -2.47 2.73 2.08; H13 -3.48 2.88 2.50; C14 1.72 -1.28 2.24; C15 3.09 -0.73 2.18; H16 3.20 0.33 2.45; C17 4.28 -1.55 2.28; H18 5.15 -1.18 2.82; C19 4.12 -2.99 2.03; H20 5.00 -3.61 2.34; C21 2.82 -3.60 2.28; H22 2.76 -4.54 2.83; C23 1.66 -2.75 2.19; H24 0.69 -3.19 2.48; W(s) -1.11 -1.30 0.01; W(s) -2.00 1.28 0.19; W(s) 1.67 -1.28 0.08; W(s) 0.78 1.35 0.01; W(s) -0.12 3.92 0.12; W(s) -2.88 3.87 0.09; W(s) 4.43 -1.27 0.09; W(s) 2.58 -3.86 0.09; W(s) 5.38 -3.88 0.03"}, "notes_on_the_results": {"doubts": ["It has a ring that lies on the slab, and holds its W by only one carbon, so it's well on the way to splitting."]}, "run_times": ["a search for a fragment's poses with the learned potential PET-MAD (124 atoms): 1,158 s on 16 vCPUs (Intel Xeon).", "relaxations with a learned potential, and not DFT (124 atoms): 19 s on one shared H100.", "rev-vdW-DF2 relaxation of a slab, 4 runs (100 to 124 atoms): 89 to 1,729 s each on 16 vCPUs (AMD EPYC, Intel Xeon).", "rev-vdW-DF2 single point on a slab, with a search for lower electronic states, 4 runs (100 to 124 atoms): 66 to 1,444 s each on 16 vCPUs (AMD EPYC, Intel Xeon).", "r²SCAN+rVV10 single point on a slab, with a search for lower electronic states, 2 runs (100 to 124 atoms): 385 to 421 s each on 16 vCPUs (AMD EPYC, Intel Xeon).", "optB88-vdW single point on a slab, with a search for lower electronic states, 2 runs (100 to 124 atoms): 130 to 427 s each on 16 vCPUs (AMD EPYC, Intel Xeon).", "RPBE single point on a slab, with a search for lower electronic states, 2 runs (100 to 124 atoms): 131 to 159 s each on 16 vCPUs (AMD EPYC, Intel Xeon).", "rev-vdW-DF2 force constants of an adsorbate by finite differences in the DFT code, 4 runs (124 atoms): 1,349 to 3,232 s each on 16 vCPUs (AMD EPYC, Intel Xeon)."]}